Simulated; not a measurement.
{"material": "amorphous Al₈₂Si₁₈ oxide", "nominal_atomic_percent": {"Al": 31.66, "O": 61.39, "Si": 6.95}, "how_its_cells_were_made": "The learned potential PET-MAD-S 1.6 cooled 6 melts of about 101 atoms (starting temperature 3100 to 3700 K) at 69 to 82 K/ps, with its pressure corrected to DFT's, to 45% of their starting temperature, and then to 300 K in a few ps. VASP, in r²SCAN+rVV10 without spin, then relaxed each glass's atoms and volume at 0 K. Springs kept the hot anions from pairing. So fast a quench leaves more disorder than a real glass has, and the composition may really crystallise or unmix.", "cell": "Number 3 of 6. One cell's values scatter about the glass's.", "atoms_in_the_cell": {"Al": 32, "O": 62, "Si": 7}, "structure": {"method": "A learned potential's quench, last relaxed in r²SCAN+rVV10 by our DFT code.", "cubic_cell_side_angstrom": 10.408, "positions_angstrom": {"Al": [[5.16, 9.59, 7.67], [7.37, 6.13, 5.67], [7.36, 4.44, 8.41], [2.56, 2.08, 8.89], [9.14, 6.27, 9.98], [6.17, 2.16, 6.59], [10.12, 3.58, 9.1], [8.88, 2.38, 6.61], [7.5, 9.16, 5.64], [8.96, 1.33, 0.62], [9.99, 8.74, 9.78], [0.58, 6.51, 2.08], [1.15, 2.21, 6.62], [2.27, 8.13, 9.29], [8.13, 10.34, 8.24], [2.86, 8.47, 2.16], [4.95, 3.3, 9.61], [1.5, 7.49, 4.96], [3.8, 5.3, 8.28], [6.63, 1.95, 2.09], [2.01, 1.03, 3.7], [5.81, 7.5, 3.47], [9.42, 0.21, 3.14], [6.09, 5.92, 0.31], [3.32, 3.78, 4.92], [4.65, 8.51, 10.29], [0.81, 6.4, 7.81], [10.33, 4.85, 4.98], [6.92, 7.41, 8.35], [8.16, 3.51, 3.99], [3.69, 1.27, 5.95], [4.91, 10.07, 3.68]], "O": [[0.63, 8.85, 5.58], [5.29, 3.27, 1.04], [5.42, 5.8, 1.92], [3.86, 8.96, 8.72], [1.04, 2.86, 8.29], [8.85, 9.38, 6.93], [5.51, 1.06, 2.96], [2.28, 2.29, 5.19], [4.67, 1.54, 9.49], [0.65, 6.2, 6.04], [10.34, 0.54, 1.5], [3.4, 3.63, 8.8], [0.64, 8.03, 8.47], [6.01, 7.48, 9.92], [4.13, 4.14, 3.43], [1.03, 4.9, 1.64], [10.25, 5.39, 8.94], [0.4, 0.52, 4.24], [7.66, 5.28, 10.06], [8.74, 3.52, 7.99], [2.08, 1.4, 10.39], [9.83, 3.68, 3.38], [7.34, 7.13, 2.69], [4.68, 2.73, 5.72], [4.84, 6.61, 7.48], [10.22, 1.01, 6.7], [8.32, 1.47, 2.45], [9.27, 8.89, 2.8], [2.3, 10.18, 2.18], [4.45, 8.46, 2.85], [6.15, 9.06, 4.45], [10.13, 7.22, 0.67], [9.1, 10.33, 9.72], [1.73, 7.49, 3.07], [8.42, 4.98, 4.99], [3.22, 7.5, 5.4], [6.45, 8.52, 7.04], [6.41, 10.05, 8.94], [7.37, 5.94, 7.43], [6.07, 3.32, 8.09], [10.3, 3.36, 5.97], [1.6, 4.57, 4.18], [3.43, 0.19, 4.51], [8.19, 7.59, 5.06], [9.52, 2.85, 0.1], [1.73, 2.39, 2.6], [5.11, 9.92, 0.72], [8.5, 7.73, 9.18], [5.19, 0.52, 6.61], [2.59, 1.18, 7.35], [3.51, 5.01, 6.23], [5.08, 5.11, 9.59], [1.23, 9.36, 10.34], [9.88, 6.42, 3.46], [6.78, 3.64, 2.89], [2.44, 6.4, 8.56], [8.6, 10.32, 4.8], [5.66, 6.37, 4.97], [7.62, 1.31, 7.38], [7.02, 1.4, 0.38], [7.56, 2.61, 5.39], [3.16, 7.82, 0.51]], "Si": [[0.99, 3.78, 2.82], [1.42, 0.3, 0.87], [5.77, 0.58, 10.15], [8.7, 7.56, 3.44], [5.28, 4.23, 2.38], [4.28, 6.45, 5.98], [10.01, 10.09, 5.72]]}}, "density": {"method": "The volume that VASP's r²SCAN+rVV10 gave after the learned potential's quench.", "known_error": "It was 4% from the measured density (root mean square) in 45 oxide glasses and dense films.", "g_per_cm3": 3.02}, "thermal_conductivity": {"method": "Calculated by the harmonic theory of Allen and Feldman, in r²SCAN+rVV10 without spin, by our plane-wave PAW DFT code. That relaxed the cell's atoms again at its volume, to 0.003 eV/Å, and found its force constants by perturbation theory, at 500 eV and Γ. They were interpolated to 4×4×4 wavevectors, with the long-ranged forces of the Born charges. A mode's diffusivity sums its couplings to the others by the heat flux, and we gave that sum's delta function a Gaussian's standard deviation of 1.5 meV, which is four spacings of the lower half of the modes. The modes have Bose–Einstein statistics, and the structure is frozen at every temperature. Anharmonicity, the long free paths of sound waves, any electrons' heat and a film's interfaces are left out.", "known_error": "It usually reads low, and it failed its check on films. For about 55 bulk oxide glasses at room temperature, it gave a median 0.8 of the measured value, and 0.65 to 1.1 for eight in ten. About a quarter of those were measured as diffusivities, which we multiplied by our own heat capacities. For 19 oxide and nitride films the median was 0.8 too, but that range was 0.5 to 1.6, and it predicted the changes between one laboratory's films no better than assuming none. In–Zn and In–Ga–Zn oxides read 0.45 to 0.75, and no oxide of Hf or Zr could be checked. Other temperatures are nearly unchecked, and the cold values can be much lower still, as Si₃N₄'s was at 100 K.", "at_300_k_w_per_m_k": 1.33, "along_x_y_and_z_at_300_k_w_per_m_k": [1.52, 1.26, 1.2], "by_temperature_w_per_m_k": {"100 K": 0.512, "150 K": 0.805, "200 K": 1.03, "250 K": 1.2, "300 K": 1.33, "400 K": 1.49, "500 K": 1.58, "600 K": 1.64}}, "dielectric_response": {"method": "Perturbation theory in r²SCAN+rVV10 by our DFT code, on a shifted 2×2×2 mesh, with the ions' part from the harmonic modes at Γ. One soft mode can dominate that part in a cell.", "known_error": "These weren't themselves checked against measurements. In 356 oxide cells both constants were a median 2% above those of a method in VASP, whose static constant erred by about 25% against measured oxides. That one was 1.6 to 1.8 times too high for five of nine films with much La or Zr, and only 0.4 to 0.6 of the four highest measured constants, those of Nb₂O₅, SrTa₂O₆, LaLuO₃ and a bismuth borate.", "electronic_dielectric_constant": 2.71, "static_dielectric_constant": 8.04, "mean_born_charges_e": {"Al": 2.77, "O": -1.79, "Si": 3.16}}, "run_times": ["r²SCAN+rVV10 relaxation, perturbation theory with a field and Allen–Feldman sums in our DFT code (101 atoms): 357 s on 16 vCPUs (AMD EPYC)."]}